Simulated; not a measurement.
{"formula": "MnFeAl2", "space_group": "Pmmm", "property": "orbital make-up of the electronic states", "method": {"name": "r²SCAN, with Löwdin's projections of the states", "program": "our DFT code", "known_error": "In our tests on 61 crystals, our DFT code and VASP agreed within 0.05 eV on a centre and 1 point on a share nine times in ten, but another choice of orbitals often changes a share by 10 to 60% of itself, and typically moves a centre by 0.1 eV, or by 0.3 for an early metal's d and 0.7 for a metal's p."}, "notes": ["Our DFT code projects the states on free atoms' orbitals, made orthogonal by Löwdin's method, and our own script averages over energy, so counts and shares are approximate.", "A shell's centre is the mean energy of the middle 80% of its filled states, over all its element's atoms, and its marks are the means around their 10% and 90% points. Its count includes its share of the bonds, so a formally empty shell has one too.", "Energies are from the Fermi level, and states are counted down to −12 eV, or −17 for Al 3p. A shell may have gaps between its marks, so its centre is a mean and needn't be a level. Weight in a distant band can pull a mark far out, and the centre too.", "Densities of states are of both spins, and are converged to about 5%, except beside narrow peaks and in dips. Those at the Fermi level are averaged over about 0.1 eV, so beside a steep edge they take in its tail.", "The rest of the states lies in shells that aren't named, such as most elements' outer s, or in no orbital, as between the atoms. Most metals' empty p shells aren't projected on, so their neighbours' counts and shares take in part of that weight.", "The remaining notes are on the crystal's structure and ground state.", "r²SCAN puts the magnetic metals Cr, Fe and Co too low in energy beside many of their compounds, so one that has been made can seem unstable, most of all where that element is among its competing phases.", "r²SCAN can give a metal moments that are too large, or that the real one lacks, and can choose the wrong order."], "caution": "The crystal's structure or ground state is in some doubt; see the notes after the results.", "values": {"filled_shells": {"Mn 3d": {"electrons_per_atom": 5.8, "centre_eV": -2.8, "lower_mark_eV": -4.5, "upper_mark_eV": -0.8}, "Fe 3d": {"electrons_per_atom": 6.9, "centre_eV": -2.37, "lower_mark_eV": -4.3, "upper_mark_eV": -0.7}, "Al 3p": {"electrons_per_atom": 2.4, "centre_eV": -3.98, "lower_mark_eV": -7.8, "upper_mark_eV": -1.2}}, "states_at_the_fermi_level_per_eV_per_atom": 0.4, "mean_states_per_eV_per_atom_in_ranges_from_the_fermi_level": {"−1.5 to 0 eV": 0.71, "−0.3 to 0 eV": 0.41, "0 to 0.3 eV": 0.4, "0 to 1.5 eV": 0.65}, "shares_at_the_fermi_level_percent": {"Mn 3d": 42, "Fe 3d": 33, "Al 3p": 16, "the rest": 9}, "states_at_the_fermi_level_per_eV_per_atom_of_its_element": {"Mn 3d": 0.67, "Fe 3d": 0.53, "Al 3p": 0.13}}, "structure": {"cell": {"a": 2.785, "b": 3.403, "c": 5.592}, "sites": [["Mn", "1a", 0, 0, 0], ["Fe", "1c", 0, 0, 0.5], ["Al", "2t", 0.5, 0.5, 0.2605]], "relaxed_in": "r²SCAN", "starting_structure": "a calculated one from the Alexandria database"}, "ground_state": {"method": "r²SCAN", "program": "our DFT code", "energy_above_hull_meV_per_atom": 29, "magnetic_order": "antiferromagnetic"}, "notes_on_the_results": {"notes": ["Within 1.5 eV of the Fermi level the density of states, per eV and atom and averaged over about 0.1 eV, is highest (1.24) at +1.30 eV. Within 1.5 eV of the Fermi level it is lowest (0.37) at +0.75 eV.", "The remaining notes are on the crystal's structure and ground state.", "The crystal's relaxation began in space group P4/mmm with 4 atoms in the primitive cell, and didn't keep that symmetry.", "The crystal lies 29 meV per atom above another structure of this formula, one from our own calculations in space group I4/mmm.", "Against the structure on which the magnetic orders were first compared, the lowest one's relaxation strains the crystal by up to 11.0%."]}, "run_times": {"this_property": ["Our DFT code, r²SCAN single point with density of states (8 atoms, 490 k-points, 2,736-point k-mesh for the density of states, spin-polarised): 34 s on 16 vCPUs (AMD EPYC)."]}}